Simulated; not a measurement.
{"formula": "CdP2", "space_group": "Pna2_1", "property": "point defect", "of": {"defect": "interstitial H"}, "method": {"name": "r²SCAN supercell at one k-point, searched from several starting structures in PBEsol, corrected for its size, and set against HSE06's band edges", "program": "VASP 6.6.1, with our DFT code for the band edges and the permittivity, and pydefect 0.10.1 for the correction", "known_error": "This sort of defect wasn't checked systematically, but donors' levels deeper than 0.1 eV were 0.4 eV from measured ones on average, and anion vacancies' 0.6 eV; formation energies were 0.5 eV off for Schottky and Frenkel pairs, nearly all in halides, and a like calculation of neutral oxygen vacancies was 0.8 eV off."}, "notes": ["Charges from +1 to −1 were calculated, in a supercell of 48 atoms whose images lie 10.9 Å apart. There, at one mean-value k-point, away from Γ, VASP relaxed 14 defect structures with PBEsol, and then, with r²SCAN, the best at each charge that the defect held. A relaxation stops, often at its first step in the second functional, once it is predicted to gain under 4 meV more in the first or 8 meV in the second, and that gain is counted. One that runs out of steps may have up to 50 meV left. The size correction (after Kumagai and Oba) uses a static permittivity of 10.4 to 11.0 by axis.", "H₂ is taken as no richer than at 1000 K and 1 bar, and all else is at 0 K.", "Only its likeliest places were calculated, so a lower one may have been missed. Only the nearest neighbours are listed, so longer bonds may be left out.", "The remaining notes are on the crystal's structure and ground state.", "The gap in r²SCAN is typically 20 to 30% too narrow, by our tests."], "caution": "Some of these results are doubtful; see the notes after them.", "structure": {"cell": {"a": 9.931, "b": 5.434, "c": 5.202}, "sites": [["Cd", "4a", 0.1522, 0.1009, 0], ["P", "4a", 0.0065, 0.726, 0.1489], ["P", "4a", 0.12, 0.4409, 0.3456]], "relaxed_in": "r²SCAN", "starting_structure": "a measured one from the Crystallography Open Database"}, "values": {"host_band_gap_eV": 2.11, "stable_charges": [1, -1], "transition_levels": [{"charges": "+1/-1", "above_valence_band_eV": 1.4, "below_conduction_band_eV": 0.72}], "formation_energy_with_fermi_level_at_valence_band_top_eV": {"+1": 0.41, "0": 2.25, "-1": 3.19}, "formation_energy_with_fermi_level_in_mid_gap_eV": 1.46, "growth_for_these_energies": {"favours_the_defect": "most", "chemical_potentials_from_elements_at_0_K_eV": {"H": -0.71}, "in_equilibrium_with": ["H₂ gas at 1000 K and 1 bar"]}, "capture_of_a_carrier": {"charge_before": 0, "captures": "electron", "zero_phonon_line_eV": 1.16, "relaxation_energy_eV": 0.28, "mean_phonon_energy_meV": 73, "huang_rhys_factor": null, "classical_barrier_to_nonradiative_capture_eV": 0.7, "emission_peak_if_radiative_eV": 0.89, "emission_width_at_300_K_eV": 0.36}}, "ground_state": {"method": "r²SCAN", "program": "our DFT code", "energy_above_hull_meV_per_atom": 0, "magnetic_order": "none"}, "notes_on_the_results": {"notes": ["Aligned by the mean electrostatic potential, HSE06's valence-band top lies 0.28 eV below r²SCAN's, and its conduction-band bottom 0.20 eV above r²SCAN's, whose gap is 1.64 eV with the supercell's settings. Unless it is said below, a deep level stays put while those edges move, so its depth changes by that edge's shift.", "The level (+1/−1) takes more than one electron at once (negative U), and there the charge 0 lies 0.45 eV higher.", "At a charge of +1, it has 1 P at 1.41 Å. At a charge of −1, it has 1 P at 1.45 Å, and one P atom has moved 0.8 Å towards it.", "At a charge of 0 the defect can capture an electron from the conduction-band bottom, which frees 1.16 eV. The atoms then move, by 3.3 amu^½ Å in mass-weighted distance, and give 0.28 eV to phonons, so the emission peaks at 0.89 eV. Of that relaxation, 0.03 eV is the correction for the cell's size, mostly for the ions' polarisation beyond it. The motion and its forces are only those within the cell. By the forces that set off that motion, the phonons' mean energy is 73 meV, and so the Huang–Rhys factor is 3.8. That makes the band 0.34 eV wide at half its height in the cold, and 0.36 eV at 300 K. The two states' parabolas cross 0.70 eV up, which is the classical barrier to capture without light. Any error in HSE06's gap passes into these energies. This capture is at the level (0/−1), 0.95 eV above the valence-band top and 1.16 eV below the conduction-band bottom. That isn't among the levels above, since the state at a charge of 0 misses being stable by 0.45 eV where it comes nearest. In that state, with one unpaired electron and 46% of the atoms' spin on one P, it has 1 P at 1.44 Å. Stiff modes rule the phonons' mean energy, and far softer ones the atoms' motion, so that Huang–Rhys factor can't be trusted. In our tests in GaN, this method's emission peaks were 0.15 to 0.9 eV too low.", "H is bonded at −1 as it is at +1, so it isn't a hydride there, and the two electrons are on the host.", "Another form of this crystal is 1 meV per atom lower, so this one may be unstable to a distortion that this supercell can't hold."]}, "run_times": {"this_property": ["Our DFT code, r²SCAN single point (12 atoms, 36 k-points): 11 s on 4 vCPUs (AMD EPYC).", "Our DFT code, HSE06 single point with band energies (12 atoms, 54 k-points, bands at 8 k-points): 2.1 min on 16 vCPUs (AMD EPYC).", "Our DFT code, r²SCAN single point with band energies (12 atoms, 64 k-points, bands at 4 k-points): 14 s on 4 vCPUs (AMD EPYC).", "Our DFT code, r²SCAN DFPT Γ-point phonons, permittivity and Born charges with their ground state (12 atoms, 75 k-points, 75-point k-mesh for the density and further k-points of its own for the field's response): 48 s on 16 vCPUs (AMD EPYC).", "pydefect, finite-size charge corrections, 16 runs: 2 s each on 4 vCPUs (AMD EPYC), summing to 32 s.", "Its runs, timed or not, include those on the perfect crystal, and any on an element, but not those behind its hull of competing phases."]}}